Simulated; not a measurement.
{"formula": "Ba2MnPt3Sn4", "space_group": "P-4m2", "property": "plasma frequency and Fermi velocity", "method": {"name": "r²SCAN", "program": "The DFT code and BoltzTraP2 26.3.1", "known_error": "In our tests on 28 metals, its plasma frequencies missed the measured ones by 13% in the median and were mostly too high, most of all in the magnets Fe and FeSn, at 1.7 and 2.6 times the measured."}, "notes": ["BoltzTraP2 interpolated the bands from 544 irreducible k-points. The sums over the Fermi surface are at 300 K, without spin–orbit coupling. The plasma frequency is Drude's, unscreened. All electrons are taken to have one mean free path λ, which isn't calculated. Correlations that make electrons heavier are left out.", "These are the figures of the magnetic order that is given, and can change much with that order.", "The remaining notes are on the crystal's structure and ground state.", "r²SCAN can give a metal moments that are too large, or that the real one lacks, and can choose the wrong order."], "caution": "The crystal's structure or ground state is in some doubt; see the notes after the results.", "values": {"plasma_frequency_eV": 3.79, "rms_fermi_velocity_1e5_m_per_s": 5.45, "resistivity_times_mean_free_path_1e-16_ohm_m2": 19.4, "lowest_plasma_frequency_eV": 2.35, "highest_plasma_frequency_eV": 4.34, "resistivity_times_mean_free_path_along_best_axis_1e-16_ohm_m2": 14.8, "resistivity_times_mean_free_path_along_worst_axis_1e-16_ohm_m2": 50.6, "spin_polarisation_of_current_percent": 12}, "structure": {"cell": {"a": 4.726, "c": 11.013}, "sites": [["Ba", "2g", 0, 0.5, 0.2487], ["Mn", "1a", 0, 0, 0], ["Pt", "1b", 0.5, 0.5, 0], ["Pt", "2g", 0, 0.5, 0.6215], ["Sn", "1c", 0.5, 0.5, 0.5], ["Sn", "1d", 0, 0, 0.5], ["Sn", "2g", 0, 0.5, 0.8713]], "relaxed_in": "r²SCAN", "starting_structure": "a calculated one from the Alexandria database"}, "ground_state": {"method": "r²SCAN", "program": "dft", "energy_above_hull_meV_per_atom": 58, "magnetic_order": "ferromagnetic", "kind_of_order_is_decided_in_this_method": false}, "notes_on_the_results": {"notes": ["The plasma frequency is 4.34 eV in the ab plane and 2.35 along c, with a root mean square of 3.79.", "The resistivity times λ is 14.8 × 10⁻¹⁶ Ω m² in the ab plane and 50.6 along c, with a harmonic mean of 19.4.", "The mean plasma frequency is 2.84 eV for the majority spin and 2.52 eV for the minority spin, which add in squares. In these sums the two spins have 0.24 and 0.21 states per eV and atom, with root-mean-square velocities of 5.58 and 5.30 × 10⁵ m/s. With one relaxation time, the current's spin polarisation is 12%, in favour of the majority spin.", "The remaining notes are on the crystal's structure and ground state.", "The magnetic order is undecided, since the lowest states are too close to rank with confidence."]}, "run_times": {"this_property": ["r²SCAN single point with band energies, 7 runs (10 atoms, 512 k-points, spin-polarised): from 22 s (bands at 40 k-points) to 92 s (bands at 544 k-points) on 16 vCPUs (AMD EPYC), summing to 7.5 min.", "BoltzTraP2, band interpolation and Boltzmann transport, 4 runs (10 atoms): from 5 s (12 bands, 40 irreducible k-points) to 9 s (13 bands, 544 irreducible k-points) on 4 vCPUs (Intel Xeon), summing to 29 s.", "Together these used 2.0 vCPU-hours."]}}